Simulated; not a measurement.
{"property": "migration barrier, by several methods", "host": "AlN", "host_structure": "wurtzite", "defect": "interstitial Ni", "charge": 0, "unpaired_electrons": 0, "definition": "The highest point of the lowest path that was found on which the guest can travel without end in at least one direction, counted from the defect's lowest form (a form is a relaxed local minimum), at a fixed charge and spin. As for diffusion in equilibrium, the path needn't pass through that form, though a guest that starts there has to get out of it first. The guest may take a host atom's site while that atom stays beside it (within 3.3 Å for the lowest form, unless the path has a lower one, and about 4.7 Å on the way, or 0.3 Å more in the larger cell). It leaves out the energy to form the defect, and any trapping at others. That path is r²SCAN's, for travel within the (0 0 1) plane. A rough first look in r²SCAN tried the charges +2, +1 and 0. This one was taken as the lowest of those over part of the gap. It needn't be the stable one at a given Fermi level.", "in_every_method": "The structures are r²SCAN's, in fixed supercells on the host's r²SCAN lattice, and the other methods' values are at those. A method shares the doubts of those that it builds on. There is no zero-point, thermal or spin–orbit term, and the two functionals have no added dispersion term. The values are for supercells with no spin polarisation, and a state with opposite moments on two parts of the defect can be lower.", "check_against_measurements": "Only the two functionals were set against measurements of anything like this defect. The search can miss a lower form or path, which no later method would mend, and a measured barrier can include trapping or be along a harder direction.", "methods": [{"method": "r²SCAN", "program": "dft", "how": "Plane-wave PAW DFT, on the host's r²SCAN lattice, with the supercell fixed and all atoms free. Forms were relaxed from many starts and joined by climbing-image elastic bands, in r²SCAN at 420 eV, in 96 sites with one mean-value k-point. The search then went on from its low forms and hops in 300 sites with the Γ point. In all it took 82 relaxations and 56 bands in r²SCAN. r²SCAN's barrier is from single points on the deciding structures, at 520 eV with one mean-value k-point. Those runs were made earlier, and aren't among the times below.", "known_error": "It missed 10 loosely measured barriers of interstitials, most in nitrides, by 0.43 eV on average (at worst 1.15 too low).", "barrier_eV": 0.94}, {"method": "HSE06", "program": "dft", "how": "r²SCAN's value, plus the change from r²SCAN to HSE06 in self-consistent single points, in 96 sites at 520 eV with one mean-value k-point.", "known_error": "With its own structures it did about as well as r²SCAN on those.", "barrier_eV": 0.91}, {"method": "RPA+ on r²SCAN's orbitals", "program": "dft", "how": "r²SCAN's value, plus the change from r²SCAN to exact exchange with random-phase correlation and a local short-range correction, evaluated once on r²SCAN's orbitals. That is for the whole cell of 96 sites at 500 eV, without the cores' correlation, at the one k-point (½, ½, 0).", "known_error": "It wasn't checked on this sort of defect, and was no nearer than r²SCAN to other guests' measured barriers. Another k-point moved its change by up to 0.24 eV in a test with a small gap, and by 0.03 or less in four others.", "barrier_eV": 0.95, "each_run_with_its_scf": ["8.1 minutes on 32 vCPUs, with 18 GiB", "8.6 minutes on 32 vCPUs, with 18 GiB"]}, {"method": "RPA+ on HSE06's orbitals", "program": "dft", "how": "HSE06's value, plus the change from HSE06 to exact exchange with random-phase correlation and a local short-range correction, evaluated once on HSE06's orbitals. That is for the whole cell of 96 sites at 500 eV, without the cores' correlation, at the one k-point (½, ½, 0).", "known_error": "It wasn't checked on this sort of defect, and was no nearer than r²SCAN to other guests' measured barriers. Other k-points moved its change by up to 0.05 eV in five hops in Si and Ge.", "barrier_eV": 0.96, "each_run_with_its_scf": ["10.3 minutes on 32 vCPUs, with 25 GiB", "10.3 minutes on 32 vCPUs, with 25 GiB"]}, {"method": "CCSD(T) embedded in RPA+", "program": "dft", "how": "The value in RPA+ on HSE06's orbitals, plus the change when coupled cluster with singles, doubles and perturbative triples replaces it for 66 electrons on and around 1 Ni, 6 N and 4 Al, in the same cell and at the same k-point. It keeps about 8 to 11 virtual natural orbitals for each occupied one, with an MP2 correction for more. The rest of the crystal stays in RPA+.", "known_error": "It wasn't checked on this sort of defect, and was no nearer than r²SCAN to other guests' measured barriers. A larger region or more virtual orbitals moved it by up to 0.03 eV in five simple closed-shell hops.", "barrier_eV": 1.02, "each_run_with_its_scf_and_rpa": ["40.0 minutes on 32 vCPUs, with 42 GiB", "44.3 minutes on 32 vCPUs, with 42 GiB"]}], "warnings_in_those_runs": {"correlation_precision": "With these settings, the correlated method runs partly below double precision."}, "structures": {"about": "r²SCAN's places in the smaller cell, in Å, of the atoms near the change, at the minimum and then at the saddle, where like atoms are paired by nearness. The saddle needn't lie beside the minimum, so the arrows needn't show a single hop, and an atom's periodic image may be nearer to the guest than the place that is shown. A star marks CCSD(T)'s region.", "unit_cell_ang": [[3.107, 0.0, 0.0], [-1.553, 2.69, 0.0], [0.0, 0.0, 4.978]], "supercell_ang": [[0.0, 0.0, 9.957], [0.0, 10.762, 0.0], [-9.32, 5.381, 0.0]], "atoms": ["Ni* 0.00 0.00 0.00 → -0.13 -0.49 -0.38", "N* 0.00 -1.90 0.39 → -0.01 -1.87 0.92", "Al* 0.00 -1.81 -1.56 → 0.04 -1.84 -2.04", "Al* 0.00 -3.63 0.97 → 0.00 -3.66 1.04", "N* 0.00 -3.60 -2.13 → 0.01 -3.65 -2.20", "N* 1.58 -0.91 -2.15 → 1.63 -0.87 -2.25", "Al* 1.65 -0.95 1.04 → 1.60 -0.92 1.07", "N* -1.58 -0.91 -2.16 → -1.57 -0.85 -2.20", "Al* -1.65 -0.95 1.04 → -1.66 -0.94 1.12", "N* -1.64 0.95 0.39 → -1.59 0.91 0.38", "N* 1.64 0.95 0.39 → 1.57 0.90 0.36", "Al 0.00 1.91 1.03 → 0.00 1.80 0.96", "Al -1.57 0.91 -1.56 → -1.58 0.95 -1.58", "Al 0.00 -1.80 3.45 → 0.00 -1.81 3.31", "Al 1.57 0.91 -1.56 → 1.56 0.91 -1.57", "N 0.00 -1.80 -4.61 → 0.01 -1.80 -4.58", "N 0.00 -3.60 2.87 → 0.00 -3.67 2.95", "Al 0.00 -3.59 -4.03 → 0.00 -3.64 -4.12", "Al 1.56 -0.90 -4.04 → 1.60 -0.87 -4.14", "N 1.57 -0.91 2.90 → 1.62 -0.87 2.96", "N -1.57 -0.91 2.90 → -1.62 -0.87 2.99", "Al -1.56 -0.90 -4.04 → -1.58 -0.87 -4.11", "N 0.00 1.82 -2.16 → 0.00 1.83 -2.15", "N -1.56 -4.49 0.37 → -1.55 -4.50 0.37", "N 1.56 -4.49 0.37 → 1.55 -4.50 0.37", "Al -1.55 -4.48 -1.53 → -1.55 -4.48 -1.53", "Al 1.55 -4.48 -1.53 → 1.56 -4.49 -1.53", "Al 3.11 -1.79 -1.54 → 3.11 -1.78 -1.53", "Al -3.11 -1.79 -1.54 → -3.08 -1.78 -1.52", "N 3.14 -1.81 0.37 → 3.11 -1.79 0.37", "N -3.14 -1.81 0.37 → -3.14 -1.80 0.39"]}, "run_times": ["r²SCAN single point, in the DFT code, 2 runs (97 atoms): 7 to 8 s each on 16 vCPUs (AMD EPYC).", "HSE06 single point, in the DFT code, 2 runs (97 atoms): 42 to 45 s each on 16 vCPUs (AMD EPYC).", "RPA+ single point on r²SCAN's orbitals, in the DFT code, 2 runs (97 atoms): 485 to 516 s each on 32 vCPUs (AMD EPYC).", "RPA+ single point on HSE06's orbitals, in the DFT code, 2 runs (97 atoms): 618 s each on 32 vCPUs (AMD EPYC).", "CCSD(T) within RPA+ single point on HSE06's orbitals, in the DFT code, 2 runs (97 atoms): 2,403 to 2,660 s each on 32 vCPUs (AMD EPYC)."]}